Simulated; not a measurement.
{"formula": "Rb2AgNbS4", "space_group": "Fddd", "property": "relaxed structure and formation energy", "method": {"name": "r²SCAN+rVV10", "program": "dft", "known_error": "On compounds with a large volume per atom in our tests, it missed measured formation enthalpies by 0.06 eV per atom and volumes by 1.7% on average. Its competing phases and elements may have used one too. Put on one zero, their energies agreed within 0.13 meV per atom in nine of ten, but about one magnetic run in fifty ended in another state."}, "notes": ["A learned potential took the relaxation's first steps, and DFT finished it. No distortion of lower symmetry was looked for, except any that an order of spins or orbitals brings, so the crystal may be unstable against one.", "The hull is built from a list of measured and predicted phases of these elements, in the same method. Most of those were relaxed by a learned potential and then loosely by DFT, which in a few left the potential's cell as it was.", "In our tests the cohesive energies of 22 transition metals missed by 0.4 eV per atom on average, and a compound carries its elements' errors in proportion.", "The formation energy is relative to bcc Rb, fcc Ag, bcc Nb and orthorhombic S₈.", "Our list of phases has no other structure of this formula, so none was compared.", "r²SCAN+rVV10 puts Cu's and Ag's filled d levels too high, so such a compound's gap is typically 0.6 to 1.1 eV too narrow, and can close."], "structure": {"origin_choice": 2, "cell": {"a": 5.906, "b": 13.459, "c": 23.266}, "sites": [["Rb", "16g", 0.125, 0.125, 0.4443], ["Ag", "8a", 0.125, 0.125, 0.125], ["Nb", "8b", 0.125, 0.125, 0.625], ["S", "32h", 0.0917, 0.2737, 0.9322]], "relaxed_in": "r²SCAN+rVV10", "before_relaxation": {"source": "a measured one from the Crystallography Open Database", "space_group": "Fddd", "origin_choice": 2, "cell": {"a": 5.931, "b": 13.57, "c": 23.54}, "sites": [["Rb", "16g", 0.125, 0.125, 0.4452], ["Ag", "8a", 0.125, 0.125, 0.125], ["Nb", "8b", 0.125, 0.125, 0.625], ["S", "32h", 0.0892, 0.2746, 0.9314]]}}, "values": {"formation_energy_eV_per_atom": -1.188, "energy_above_hull_meV_per_atom": 0, "cohesive_energy_eV_per_atom": 4.18, "band_gap_eV": 2.47, "gap_is_direct": false, "least_direct_gap_eV": 2.48, "density_g_per_cm3": 3.59, "volume_Å3_per_atom": 28.9, "magnetic_order": "none", "dimensions_of_bonding": 3, "is_polar": false, "nearest_neighbours_Å": {"Nb–S": 2.29, "Ag–S": 2.54, "Rb–S": 3.42}, "neighbours": {"Rb": "8 S at 3.42 to 3.74 Å", "Ag": "4 S at 2.54 Å and 2 Nb at 2.95 Å [AgS₄ tetrahedron, angles 97 to 117°]", "Nb": "4 S at 2.29 Å and 2 Ag at 2.95 Å [NbS₄ tetrahedron]", "S": "1 Nb at 2.29 Å, 1 Ag at 2.54 Å (Nb–S–Ag 75°) and 4 Rb at 3.42 to 3.74 Å"}, "lowest_mixture_of_other_formulas": [{"formula": "Rb3Ag3Nb2S8", "space_group": "C2/c", "share_of_atoms": 0.667, "formation_energy_eV_per_atom": -1.031, "structure_is_by_analogy": true}, {"formula": "Rb3NbS4", "space_group": "Pnma", "share_of_atoms": 0.333, "formation_energy_eV_per_atom": -1.472, "structure_is_from": "the Materials Project"}], "energy_above_that_mixture_meV_per_atom": -10}, "measured": ["Measured at an unlisted temperature: a = 5.931 Å, b = 13.570 Å and c = 23.540 Å (Tillinski et al., Zeitschrift für anorganische und allgemeine Chemie, 1998; COD 1509478). The relaxed volume is 2.4% smaller. In the measured cell, the relaxed fractional coordinates put every atom within 0.03 Å of its measured place.", "Measured: volume 29.60 Å³/atom (diffraction)."], "notes_on_the_results": {"notes": ["Through its 4 S, Ag shares edges with 2 Nb. Through its 4 S, Nb shares edges with 2 Ag. That count leaves out Rb.", "The relaxed crystal is itself among the listed phases, one from the Materials Project, and the Materials Project or the COD lists a sample in its space group.", "No moments survive from a start with parallel spins.", "The band gap is indirect, from a point near k = (0.49, 0, 0) to Γ. The least direct gap lies at a point near k = (0.48, 0, 0). Here k is in the reciprocal axes of the conventional cell."]}, "run_times": {"relaxation_and_ground_state": ["r²SCAN+rVV10 single point (16 atoms, 20 k-points, spin-polarised): 19 s on 4 vCPUs (AMD EPYC).", "r²SCAN+rVV10 single point (16 atoms, 120 k-points): 11 s on 16 vCPUs (AMD EPYC).", "r²SCAN+rVV10 relaxation (16 atoms, 20 k-points, 6 steps): 10 s on 16 vCPUs (AMD EPYC).", "r²SCAN+rVV10 single point with band energies (16 atoms, 20 k-points, bands at 64 k-points): 12 s on 16 vCPUs (AMD EPYC).", "r²SCAN+rVV10 single point with band energies (16 atoms, 20 k-points, bands at 15 k-points): 13 s on 4 vCPUs (AMD EPYC).", "Together these used 11 vCPU-minutes."]}}